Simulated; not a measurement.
{"formula": "MgVRuRh", "space_group": "F-43m", "property": "optical response and colour of a metal", "method": {"name": "r²SCAN", "program": "dft", "known_error": "In our tests on 21 metals, its reflectance near 633 nm missed the measured one by 4 percentage points in the median, but by 19 to 28 in copper, TiN and AuAl₂, and in an earlier test by 38 in VN."}, "notes": ["The spectrum is that of independent particles, without local fields or spin–orbit coupling. The free electrons' damping isn't calculated, but taken as 0.1 eV. The transitions between bands are smeared by 0.1 eV, and their lifetimes, which would smooth peaks and dips, are left out.", "A reflectance is a flat surface's at normal incidence, and the colour is that of its mirror reflection in daylight. They and ε are means over polarisations. The film is free-standing and has that mean ε, and the sunlight is AM1.5G. The sphere is far smaller than the wavelength, and a value for a range is a mean over photon energy.", "The lowest plasmon is taken as the first energy at which ε₁ rises through zero with an ε₂ under 2, or under 5 if that zero is sharp. The strongest peak of energy loss can lie far higher. Over 8 eV ε₁ often grazes zero, so the plasmon can be many eV wide, and another zero could have counted. Its energy hasn't been tested against measurement."], "values": {"unscreened_plasma_energy_of_free_electrons_eV": 1.62, "lowest_plasmon_eV": 8.9, "interband_onset_eV": null, "reflectance_percent": {"450 nm": 65, "550 nm": 63, "633 nm": 66, "650 nm": 66}, "permittivity_at_633_nm": {"ε1": 1.2, "ε2": 47}, "interband_ε2": {"0.5 eV": 48, "0.75 eV": 48, "1 eV": 44, "1.25 eV": 43, "1.5 eV": 44, "2 eV": 44, "3 eV": 25, "5 eV": 8.1}, "colour_CIELAB": {"L*": 84, "a*": 2, "b*": -1, "C*": 2}, "sunlight_absorbed_by_an_opaque_piece_percent": 37, "daylight_through_a_10_nm_film_percent": 10, "absorption_of_a_small_sphere_in_water_um2_per_um3": {"400 to 700 nm": 7.6, "700 to 1350 nm": 2.4}, "mean_interband_ε2_from_800_to_2500_nm": 45}, "structure": {"cell": {"a": 6.04}, "sites": [["Mg", "4a", 0, 0, 0], ["V", "4b", 0.5, 0.5, 0.5], ["Ru", "4c", 0.25, 0.25, 0.25], ["Rh", "4d", 0.75, 0.75, 0.75]], "relaxed_in": "r²SCAN", "starting_structure": "a calculated one from the Alexandria database"}, "ground_state": {"method": "r²SCAN", "program": "dft", "energy_above_hull_meV_per_atom": 55, "magnetic_order": "none"}, "notes_on_the_results": {"notes": ["The mean ε₁ first rises through zero at 0.11 eV, but with an ε₂ of 169 that is too damped to count as a plasmon. The lowest zero that is sharp, or has little loss, is the plasmon at 8.90 eV.", "Up to 8 eV, the mean ε₂ of the transitions between bands has a local peak of 52 at 1.8 eV. It is already over 1 at 0.3 eV, the lowest energy that is looked at, so no onset is given. A clear window, in which it stays under 1 just above the plasmon, is looked for only where the plasmon lies under 5 eV.", "The absorption of a small sphere of it in water has no strong, clear peak between 0.5 and 5 eV, but rises to 58 μm² per μm³ by 5 eV. The sphere's plasmon needs ε₁ near −3.5 and a small ε₂."]}, "run_times": {"this_property": ["r²SCAN single point with independent-particle optics (4 atoms, 10×10×10 k-mesh, 62 bands, k·p interpolation between the k-points): 33 s on 4 vCPUs (AMD EPYC)."]}}